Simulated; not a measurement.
{"formula": "Co3Fe4(PO4)6", "space_group": "P-1", "property": "band gap and magnetic moments under pressure", "method": {"name": "r²SCAN+U (U = 2.3 eV on Co and 2.5 eV on Fe), from cells of slightly less and more volume with the shape and atoms relaxed, at 0 K", "program": "dft", "known_error": "In our tests of r²SCAN on nine mostly stiff crystals without moments, the gap's dE/d ln V was on average 1.0 eV from the measured one and its dE/dP 7 meV per GPa, though a soft crystal's error per GPa can be many times that, and those tests say nothing of a magnet's slopes."}, "notes": ["The remaining notes are on the crystal's structure and ground state.", "In our tests on oxides, the gap in r²SCAN with a U missed measured ones by 0.5 eV on average, and was about as often too wide as too narrow.", "r²SCAN+U can choose the wrong magnetic order, or give one to a crystal that really has none."], "values": {"gap_slope_with_pressure_meV_per_GPa": -15.5, "gap_slope_with_log_volume_eV": 1.88, "least_direct_gap_slope_with_log_volume_eV": 1.96, "log_moment_slope_with_log_volume": 0.06, "hydrostatic_bulk_modulus_GPa": 121}, "structure": {"cell": {"a": 6.354, "b": 7.927, "c": 9.314, "alpha": 104.48, "beta": 108.65, "gamma": 101.6}, "sites": [["Co", "1a", 0, 0, 0], ["Co", "2i", 0.2931, 0.8099, 0.2895], ["Fe", "2i", 0.0469, 0.7243, 0.5281], ["Fe", "2i", 0.3827, 0.4515, 0.1144], ["P", "2i", 0.0899, 0.5919, 0.8317], ["P", "2i", 0.2264, 0.1483, 0.7709], ["P", "2i", 0.3927, 0.2253, 0.3681], ["O", "2i", 0.0157, 0.1892, 0.6614], ["O", "2i", 0.0616, 0.5479, 0.6526], ["O", "2i", 0.1095, 0.7847, 0.9152], ["O", "2i", 0.1246, 0.5391, 0.1629], ["O", "2i", 0.2108, 0.9498, 0.7078], ["O", "2i", 0.2267, 0.1979, 0.9438], ["O", "2i", 0.2483, 0.2737, 0.4648], ["O", "2i", 0.2657, 0.0355, 0.2349], ["O", "2i", 0.309, 0.538, 0.9148], ["O", "2i", 0.373, 0.7746, 0.51], ["O", "2i", 0.4475, 0.3657, 0.2888], ["O", "2i", 0.4555, 0.2671, 0.7751]], "relaxed_in": "r²SCAN+U (U = 2.3 eV on Co and 2.5 eV on Fe)", "starting_structure": "a measured one from the Crystallography Open Database"}, "ground_state": {"method": "r²SCAN+U", "program": "dft", "energy_above_hull_meV_per_atom": 0, "band_gap_eV": 1.93, "magnetic_order": "antiferromagnetic"}, "notes_on_the_results": {"notes": ["With 2% less and more volume (steps of 0.02 in ln V), and the shape and atoms relaxed, in the same magnetic order, the pressure changes by +2.53 and −2.31 GPa, which is a bulk modulus of 121 GPa. Each 1% of volume changes a by 0.25%, b by 0.30% and c by 0.33%, and the angles too.", "The r²SCAN+U gap changes by −40 meV when squeezed and by +35 meV when stretched, so dE/d ln V is 1.88 eV and dE/dP is −15.5 meV per GPa.", "The least direct gap changes by −42 meV when squeezed and by +36 meV when stretched, so its dE/d ln V is 1.96 eV and its dE/dP is −16.2 meV per GPa.", "The integral of the spin density's size, which is 0.75 μB per atom, changes by −0.12% when squeezed and by +0.12% when stretched, so d ln m/d ln V is 0.06."]}, "run_times": {"this_property": ["r²SCAN+U relaxation in a fixed cell, 9 runs (74 atoms, 48 k-points, spin-polarised): from 2.8 min (2 steps) to 5.6 min (6 steps) on 16 vCPUs (AMD EPYC), summing to 42 min.", "r²SCAN+U single point with band energies, 3 runs (74 atoms, 48 k-points, spin-polarised): from 1.9 min to 2.4 min (both of those: bands at 29 k-points) on 16 vCPUs (AMD EPYC), summing to 6.2 min.", "Together these used 13 vCPU-hours."]}}